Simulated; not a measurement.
{"formula": "EuMoO4F", "space_group": "P2_1/c", "property": "dielectric response", "method": {"name": "r²SCAN finite displacements for the vibrations and the Born charges, by forces and Berry phases, and HSE06 perturbation theory for the electronic permittivity, at 0 K, in its magnetic order", "program": "dft", "known_error": "In our tests of this method on magnetic insulators in which HSE06 gave a value, most of them with a U, the electronic permittivity was typically 5% from the measured one (12 crystals, whose mean errors reached 10%), and the static one typically 7% (15, many measured at room temperature, whose mean errors reached 21%)."}, "notes": ["Perturbation theory here doesn't take r²SCAN with spin, so the electronic permittivity is HSE06's, on the same structure. In our tests HSE06's electronic permittivity was 5% below the measured one in MnO, but 20 and 51% above it in two compounds of Eu.", "The indices and the reflectance, at normal incidence, hold well below the gap and above the vibrations, and the polarisability is by Clausius and Mossotti's relation. A single permittivity is a mean over directions, and the single index and the reflectance follow from the mean electronic permittivity. The principal indices are listed lowest first, and the birefringence is their spread.", "Tensors have x along a and y in the plane of a and b, and a Born tensor is that of the atom at its site's listed position, with a row for each direction of the field. An element's sites are numbered in the structure's order.", "The listed frequencies are harmonic, at Γ and transverse, with each degenerate set given once. Stability away from Γ wasn't calculated.", "The remaining notes are on the crystal's structure and ground state.", "r²SCAN puts Eu's filled 4f levels too high, which narrows the gap of a compound of divalent Eu or closes it, and its volume can be 5% too small. It also binds trivalent Eu too weakly, by about 0.6 eV for each Eu atom beyond its usual error, in our test against measurement.", "Beside the open 4f shell of trivalent Ce, Eu or Yb, the gap in r²SCAN usually opens at the 4f levels, and was 4 to 8 times too narrow in our tests on five oxides.", "r²SCAN can choose the wrong magnetic order, or give one to a crystal that really has none."], "caution": "Some of these results are doubtful; see the notes after them.", "structure": {"cell": {"a": 5.287, "b": 12.452, "c": 6.737, "beta": 112.89}, "sites": [["Eu", "4e", 0.1373, 0.0541, 0.2982], ["Mo", "4e", 0.424, 0.1423, 0.8699], ["O", "4e", 0.2039, 0.0636, 0.9638], ["O", "4e", 0.2673, 0.6558, 0.411], ["O", "4e", 0.3047, 0.2275, 0.2896], ["O", "4e", 0.4969, 0.071, 0.6648], ["F", "4e", 0.0387, 0.5985, 0.9554]], "relaxed_in": "r²SCAN", "starting_structure": "a calculated one from the Materials Project"}, "values": {"static_permittivity": 10.5, "electronic_permittivity": 3.42, "ionic_permittivity": 7.05, "refractive_index": 1.85, "principal_refractive_indices": [1.822, 1.85, 1.872], "birefringence": 0.05, "reflectance_below_the_gap": 0.089, "electronic_polarisability_Å3_per_formula_unit": 10.9, "static_permittivity_tensor": [[10.3, 0, 0.8], [0, 9.22, 0], [0.8, 0, 11.8]], "electronic_permittivity_tensor": [[3.33, 0, -0.02], [0, 3.51, 0], [-0.02, 0, 3.42]], "born_charges_e": [{"site": "Eu", "mean": 4.56, "tensor": [[4.45, 0.03, -0.25], [0.56, 4.5, 0.01], [-0.07, -0.12, 4.73]]}, {"site": "Mo", "mean": 4.63, "tensor": [[4.38, 0.03, -0.06], [-0.09, 4.87, -0.06], [-0.24, -0.15, 4.65]]}, {"site": "O1", "mean": -2.15, "tensor": [[-2.77, -1.24, 0.75], [-1.33, -1.91, 0.16], [0.86, 0.48, -1.76]]}, {"site": "O2", "mean": -1.67, "tensor": [[-1.93, -0.22, -1.44], [-0.11, -0.79, -0.03], [-1.41, -0.21, -2.29]]}, {"site": "O3", "mean": -1.94, "tensor": [[-0.91, -0.98, -0.12], [-0.96, -3.93, -0.66], [-0.18, -0.88, -0.98]]}, {"site": "O4", "mean": -2.07, "tensor": [[-1.86, 1.07, 0.8], [0.96, -1.69, -0.84], [0.69, -0.98, -2.67]]}, {"site": "F", "mean": -1.36, "tensor": [[-1.36, 0.25, 0.33], [0.27, -1.04, -0.1], [0.35, -0.08, -1.68]]}], "infrared_active_frequencies_cm-1": [45, 52, 100, 103, 111, 127, 135, 149, 149, 154, 160, 185, 198, 202, 221, 227, 232, 272, 276, 282, 298, 310, 332, 336, 349, 366, 372, 407, 408, 446, 450, 714, 715, 754, 803, 848, 897, 939, 945], "permittivity_that_each_adds": [0.03, 0.0, 0.14, 0.07, 0.43, 0.04, 1.0, 0.0, 1.03, 0.42, 0.75, 0.38, 0.04, 0.13, 0.35, 0.09, 0.06, 0.04, 0.13, 0.0, 0.08, 0.26, 0.04, 0.03, 0.07, 0.01, 0.02, 0.12, 0.01, 0.04, 0.06, 0.48, 0.01, 0.29, 0.04, 0.21, 0.11, 0.02, 0.02], "other_optical_frequencies_cm-1": [83, 87, 94, 98, 102, 116, 121, 125, 134, 139, 148, 155, 162, 169, 184, 199, 212, 221, 227, 230, 280, 283, 302, 308, 318, 340, 350, 361, 376, 380, 397, 398, 412, 416, 745, 746, 795, 807, 851, 929, 945, 976], "highest_polar_longitudinal_frequency_cm-1": 990}, "ground_state": {"method": "r²SCAN", "program": "dft", "energy_above_hull_meV_per_atom": 0, "magnetic_order": "ferromagnetic", "kind_of_order_is_decided_in_this_method": false}, "notes_on_the_results": {"notes": ["Of the 7.05 that the ions add to the mean permittivity, 1.03 comes from the vibration at 149 cm⁻¹ (kinetic energy 41% Mo, 30% Eu and 28% O), 1.00 from that at 135 cm⁻¹ (38% O, 37% Eu and 22% Mo) and 0.75 from that at 160 cm⁻¹ (31% Eu, 26% O, 22% F and 21% Mo). The lowest vibration that adds 0.1 or more is at 100 cm⁻¹ (35% Eu, 30% Mo and 27% O), and adds 0.14. The polar vibrations' mean frequency, weighted by what each adds and taken over inverse squares, is 170 cm⁻¹. That leaves out those under 100 cm⁻¹, which together add only 0.03.", "The lowest optical vibration's kinetic energy is 50% Eu, 28% Mo and 15% O, and the highest one's 87% O and 13% Mo.", "Where the gap without exact exchange is narrow or closed, as it is here, HSE06's electronic permittivity can be far off.", "The structure's symmetry forbids piezoelectricity.", "For comparison, the crystal was relaxed again and calculated wholly in PBEsol, with a U of 8.8 eV on Eu and 4.38 eV on Mo. Its volume there is 0.8% smaller. Its gap on the k-mesh is then 3.00 eV. That gives a mean electronic permittivity of 3.79 and a static one of 11.1, with the lowest vibration at 44 cm⁻¹. That relaxation, and any run in PBEsol with phonons or Berry phases, count in this record's times, but not in its values.", "The remaining notes are on the crystal's structure and ground state.", "Its Eu has a moment of about 6 μB, which marks it as trivalent, or nearly so. The real trivalent ion has no moment in its ground state, since its orbital moment, which is left out here, cancels its spin. r²SCAN also puts its one empty majority-spin 4f level at or just above the Fermi level, which closes any real gap or makes it far too narrow.", "The magnetic order is undecided, since the lowest states are too close to rank with confidence.", "The gap depends on the order: in r²SCAN and on the same k-points, another state, with opposed spins and no net moment, has a gap that is 0.09 eV wider."]}, "run_times": {"this_property": ["r²SCAN finite-difference Γ-point phonons with their ground state (28 atoms, 96 k-points, spin-polarised): 85 min on 16 vCPUs (Intel Xeon).", "r²SCAN single point with Berry-phase polarisation, 43 runs (28 atoms, 126 k-points, spin-polarised): 77 s to 4.4 min each on 16 vCPUs, summing to 2.0 h.", "HSE06 single point (28 atoms, 24 k-points, spin-polarised): 3.0 min on 16 vCPUs (Intel Xeon).", "HSE06 DFPT permittivity and Born charges with their ground state (28 atoms, 24 k-points, further k-points of its own for the field's response, spin-polarised): 26 min on 32 vCPUs (Intel Xeon).", "PBEsol+U single point, 2 runs (28 atoms, 24 k-points, spin-polarised): 24 to 51 s each on 4 vCPUs.", "PBEsol+U single point (28 atoms, 96 k-points, spin-polarised): 39 s on 16 vCPUs (AMD EPYC).", "PBEsol+U search for the lowest filling of the orbitals (28 atoms, 10 k-points, spin-polarised, light settings): 7.0 min on 4 vCPUs (Intel Xeon).", "PBEsol+U relaxation (28 atoms, 24 k-points, spin-polarised, 7 steps): 32 s on 16 vCPUs (AMD EPYC).", "PBEsol+U single point with band energies, 3 runs (28 atoms, 96 k-points, spin-polarised): from 34 s (bands at 19 k-points) to 47 s (bands at 77 k-points) on 16 vCPUs (AMD EPYC), summing to 1.9 min.", "PBEsol+U DFPT Γ-point phonons, permittivity and Born charges with their ground state (28 atoms, 24 k-points, spin-polarised): 80 min on 16 vCPUs (Intel Xeon).", "Together these used 92 vCPU-hours."]}}